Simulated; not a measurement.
{"formula": "MnAlSi", "space_group": "I4mm", "property": "Seebeck coefficient against doping and temperature", "of": {"carriers": "electrons"}, "method": {"name": "Boltzmann equation at a constant relaxation time, on HSE06's bands with spin–orbit coupling, as our own script fitted them to its levels and r²SCAN's", "program": "The DFT code and BoltzTraP2 26.3.1", "known_error": "In our tests on 16 doped crystals with gaps under 1 eV in r²SCAN, it missed 66 measured coefficients by 20 μV/K in the median, and nine in ten by under 70."}, "notes": ["BoltzTraP2 interpolated the bands from 365 k-points that symmetry leaves distinct, and misses further points near the edges by about 1 meV.", "In an intermetallic compound of a transition metal, HSE06 can make the gap far too wide.", "Each mass is that of one parabolic band with as many electrons and the same conductivity or Seebeck coefficient.", "The values without an axis are for grains of all orientations side by side.", "While one sign of carrier conducts, the coefficient depends on how the relaxation time changes with energy, and not on its length. The second set of values has scattering in proportion to the density of states, which in doped crystals missed measurements by more, nearly always falling short, and sometimes had the wrong sign.", "Doping only moves the Fermi level in the static crystal's bands, which is crude at 10²¹ per cm³. Phonon drag and polarons are left out, and whether the crystal can be so doped or so heated isn't calculated.", "The remaining notes are on the crystal's structure and ground state.", "In an intermetallic compound, boride, carbide or silicide of a transition metal, the gap in r²SCAN can be too wide as well as too narrow."], "structure": {"cell": {"a": 2.998, "c": 7.925}, "sites": [["Mn", "2a", 0, 0, 0], ["Al", "2a", 0, 0, 0.3272], ["Si", "2a", 0, 0, 0.6419]], "relaxed_in": "r²SCAN", "starting_structure": "a calculated one from the Alexandria database"}, "values": {"net_doping_per_cm3": [1e+18, 1e+19, 1e+20, 1e+21], "seebeck_coefficient_microvolt_per_K": {"300 K": [-606, -409, -228, -99], "600 K": [-731, -533, -339, -166], "900 K": [-793, -595, -398, -211]}, "seebeck_coefficient_with_scattering_by_density_of_states_microvolt_per_K": {"300 K": [-507, -312, -138, -38], "600 K": [-632, -435, -244, -97], "900 K": [-707, -509, -314, -144]}, "seebeck_coefficient_by_axis_microvolt_per_K": {"a": {"300 K": [-604, -408, -226, -95], "600 K": [-727, -529, -335, -162], "900 K": [-790, -592, -395, -208]}, "c": {"300 K": [-609, -413, -232, -106], "600 K": [-740, -542, -347, -174], "900 K": [-800, -602, -405, -216]}}, "conductivity_over_relaxation_time_1e18_per_ohm_m_s": {"300 K": [0.029, 0.29, 2.8, 25], "600 K": [0.026, 0.26, 2.5, 24], "900 K": [0.023, 0.23, 2.3, 22]}, "conductivity_over_relaxation_time_by_axis_1e18_per_ohm_m_s": {"a": {"300 K": [0.03, 0.3, 2.9, 25], "600 K": [0.026, 0.26, 2.5, 23], "900 K": [0.023, 0.23, 2.2, 21]}, "c": {"300 K": [0.028, 0.28, 2.7, 26], "600 K": [0.026, 0.26, 2.6, 25], "900 K": [0.024, 0.24, 2.4, 23]}}, "fermi_level_above_the_conduction_band_bottom_eV": {"300 K": [-0.11, -0.05, 0.02, 0.13], "600 K": [-0.29, -0.17, -0.05, 0.1], "900 K": [-0.5, -0.32, -0.14, 0.06]}, "conductivity_mass_in_electron_masses": {"300 K": [0.97, 0.97, 0.99, 1.1], "600 K": [1.1, 1.1, 1.1, 1.2], "900 K": [1.2, 1.2, 1.2, 1.3]}, "seebeck_mass_in_electron_masses": {"300 K": [2.4, 2.4, 2.6, 3.6], "600 K": [3.2, 3.2, 3.2, 3.5], "900 K": [3.4, 3.4, 3.4, 3.5]}, "highest_power_factor_over_relaxation_time_1e10_W_per_m_K2_s": {"300 K": 25, "600 K": 65, "900 K": 97}, "doping_at_that_power_factor_per_cm3": {"300 K": 1e+21, "600 K": 1e+21, "900 K": 1e+21}, "seebeck_coefficient_at_that_power_factor_microvolt_per_K": {"300 K": -99, "600 K": -166, "900 K": -211}, "with_a_coefficient_of_at_least_100_microvolt_per_K": {"highest_power_factor_over_relaxation_time_1e10_W_per_m_K2_s": {"300 K": 25}, "doping_at_that_power_factor_per_cm3": {"300 K": 1e+21}, "seebeck_coefficient_at_that_power_factor_microvolt_per_K": {"300 K": -100}}, "gap_of_these_bands_eV": 2.0}, "ground_state": {"method": "r²SCAN", "program": "dft", "energy_above_hull_meV_per_atom": 30, "magnetic_order": "none"}, "notes_on_the_results": {"notes": ["The bands are r²SCAN's, corrected by a fit to HSE06's own levels at 98 k-points. Near the edges the fit misses a point that is left out of it by about 11 meV, on average.", "The bands have a gap of 2.00 eV, against a gap of 0.85 eV in r²SCAN with spin–orbit coupling.", "Within 0.3 eV of their bottom, the conduction bands have minima at a point near k = (0.22, 0, 0.99) (4 valleys, with one spin) and at a point near k = (0.23, 0, 1) (4 valleys, with one spin, 0.04 eV higher). Here k is in the reciprocal axes of the conventional cell. Valleys with a barrier of under 15 meV between them count as one. Where the coupling parts the spins, a valley that is named for a point may lie beside it.", "The highest power factor is sought among the dopings of 10¹⁷ to 10²¹ per cm³ that give the coefficient the carriers' own sign, and leave the Fermi level within 0.5 eV of the gap. At 300, 600 and 900 K it is still rising at one of those limits. At 300 K its coefficient is under 100 μV/K in size, so the carriers' own conduction of heat would leave a poor thermoelectric.", "The remaining notes are on the crystal's structure and ground state.", "The crystal lies 30 meV per atom above another structure of this formula, one from our own calculations in space group P4/nmm."]}, "run_times": {"this_property": ["r²SCAN+SOC single point with band energies, 6 runs (3 atoms, 512 k-points): from 6 s (bands at 35 k-points) to 18 s (bands at 195 k-points) on 4 vCPUs (AMD EPYC), summing to 69 s.", "Gaussian-process model of a hybrid's correction to the bands, 4 runs: 1 to 3 s each on 4 vCPUs (AMD EPYC), summing to 8 s.", "HSE06+SOC single point with band energies, 3 runs (3 atoms, 243 k-points, light settings): from 21 s (bands at 20 k-points) to 32 s (bands at 28 k-points) on 16 vCPUs (AMD EPYC), summing to 84 s.", "BoltzTraP2, band interpolation and Boltzmann transport (3 atoms, 12 bands, 365 irreducible k-points): 13 s on 4 vCPUs (AMD EPYC).", "BoltzTraP2, band interpolation and search for valleys (3 atoms, 12 bands, 365 irreducible k-points): 6 s on 4 vCPUs (AMD EPYC).", "Together these used 29 vCPU-minutes."]}}